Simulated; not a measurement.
{"formula": "LaAuCd2", "space_group": "Cmcm", "property": "optical response and colour of a metal", "method": {"name": "r²SCAN", "program": "dft", "known_error": "In our tests on 21 metals, its reflectance near 633 nm missed the measured one by 4 percentage points in the median, but by 19 to 28 in copper, TiN and AuAl₂, and in an earlier test by 38 in VN."}, "notes": ["The spectrum is that of independent particles, without local fields or spin–orbit coupling. The free electrons' damping isn't calculated, but taken as 0.1 eV. The transitions between bands are smeared by 0.1 eV, and their lifetimes, which would smooth peaks and dips, are left out.", "A reflectance is a flat surface's at normal incidence, and the colour is that of its mirror reflection in daylight. They and ε are means over polarisations. The film is free-standing and has that mean ε, and the sunlight is AM1.5G. The sphere is far smaller than the wavelength, and a value for a range is a mean over photon energy.", "r²SCAN puts the filled d bands of Au too high, so any transitions from them begin too low, in a true metal by some tenths of an eV. r²SCAN misplaces the f levels of La, so the transitions from or to them are unreliable.", "The lowest plasmon is taken as the first energy at which ε₁ rises through zero with an ε₂ under 2, or under 5 if that zero is sharp. The strongest peak of energy loss can lie far higher. Over 8 eV ε₁ often grazes zero, so the plasmon can be many eV wide, and another zero could have counted. Its energy hasn't been tested against measurement."], "structure": {"cell": {"a": 4.641, "b": 10.417, "c": 8.019}, "sites": [["La", "4c", 0, 0.0721, 0.25], ["Au", "4c", 0, 0.7775, 0.25], ["Cd", "8f", 0, 0.3637, 0.0564]], "relaxed_in": "r²SCAN", "starting_structure": "a calculated one from the Open Quantum Materials Database"}, "values": {"unscreened_plasma_energy_of_free_electrons_eV": 3.54, "least_unscreened_plasma_energy_over_polarisations_eV": 3.19, "polarisation_of_plasmon_and_onset": "along c", "lowest_plasmon_eV": 8.81, "interband_onset_eV": null, "reflectance_percent": {"450 nm": 60, "550 nm": 59, "633 nm": 61, "650 nm": 61}, "permittivity_at_633_nm": {"ε1": -4.0, "ε2": 25}, "interband_ε2": {"0.5 eV": 63, "0.75 eV": 38, "1 eV": 25, "1.25 eV": 26, "1.5 eV": 27, "2 eV": 24, "3 eV": 10, "5 eV": 5.8}, "plasmonic_quality_−ε1/ε2_at_633_nm": 0.16, "colour_CIELAB": {"L*": 82, "a*": 2, "b*": 0, "C*": 2}, "sunlight_absorbed_by_an_opaque_piece_percent": 40, "daylight_through_a_10_nm_film_percent": 21, "width_of_hyperbolic_range_eV": 0.0, "absorption_of_a_small_sphere_in_water_um2_per_um3": {"400 to 700 nm": 16, "700 to 1350 nm": 4.9}, "mean_interband_ε2_from_800_to_2500_nm": 32}, "ground_state": {"method": "r²SCAN", "program": "dft", "energy_above_hull_meV_per_atom": 0, "magnetic_order": "none"}, "notes_on_the_results": {"notes": ["The free electrons' plasma energy is 3.54 eV (3.7 along a, 3.2 along b and 3.7 along c). The plasmon is given for light polarised along c, where the crystal conducts best. That polarisation's ε₁ first rises through zero at 1.08 eV, but with an ε₂ of 20 that is too damped to count as a plasmon. The lowest zero that is sharp, or has little loss, is the plasmon at 8.81 eV.", "For light polarised along c, the ε₂ of the transitions between bands is already over 1 at 0.3 eV, the lowest energy that is looked at, so no onset is given. A clear window, in which it stays under 1 just above the plasmon, is looked for only where the plasmon lies under 5 eV.", "At 633 nm, by axis, ε is −10 + 20i along a, 0.84 + 32i along b and −2.5 + 21i along c. Depending on the polarisation, it reflects 65% along a, 61% along b and 57% along c, a contrast of 8 points.", "Between 0.5 and 5 eV, a small sphere of it in water absorbs with its most prominent peak at 3.62 eV, where its cross-section for each volume is 60 μm² per μm³ and ε is −3.7 + 6.0i for the polarisation that absorbs most. By 5 eV that cross-section has risen further, to 77. The sphere's plasmon needs ε₁ near −3.5 and a small ε₂.", "From 0.86 eV to 1.32 eV, ε₁ is negative for one polarisation and positive for another, and that is the widest of several such stretches. But to count as hyperbolic it has to be larger in size than ε₂ in both, and no such range is 0.05 eV wide. Within that stretch it comes nearest at 0.98 eV, where ε is −5.6 + 31i along a, 7.3 + 27i along b and −5.9 + 21i along c."]}, "run_times": {"this_property": ["r²SCAN single point with independent-particle optics (8 atoms, 400 k-points, 200-point k-mesh for the optics, 151 bands, k·p interpolation between the k-points): 3.6 min on 4 vCPUs (Intel Xeon)."]}}